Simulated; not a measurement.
{"material": "amorphous SiO₂/largely crystalline HfO₂ with an oxide layer of 75% Ce and 25% Nb", "family": "dipole layers between amorphous silica and largely crystalline hafnia", "design": {"dopant": "Nb", "codopant": "Ce", "share": 75}, "added_cations_1e14_per_cm2": {"Ce": 5.44, "Nb": 1.81}, "method": "Learned potentials made this structure. NEP89 quenched the two films, and PET-MAD relaxed them, and then, with every mass set to 25 u, melted the middle of the stack at 5000 K, held it at 3200 K for 4.5 ps, cooled it to 1400 K in 9 ps and then to 100 K, and relaxed it. r²SCAN at 500 eV (PAW, Γ point, dipole correction) then relaxed it for up to 12 steps, towards 0.12 eV/Å. Atoms tagged 0 stayed where the potentials put them, and those tagged 2 moved as one body. The undoped stacks' and crystalline oxides' values were calculated beforehand in the DFT code, with the same PAW files. A threshold shift is the vacuum step of a blank, which is the same stack with a layer of HfO₂, less this stack's.", "check_against_measurements": "This method missed its check: for six elements, differences between mean shifts were 0.32 V off, where 0.25 was allowed and predicting no change gives 0.44. That supports a large change's direction, and not its size. The other quantities are unchecked. No measured shift was compared for Ce. No measured shift was compared for Nb.", "limits": "There is no silicon channel, gate metal or fixed charge, and the layer was put at the interface by hand. The potentials have no explicit long-range electrostatics. PET-MAD's energies favour large dipoles more than r²SCAN's do, so it probably exaggerates differences between layers. The slab's free faces can set its gap. The melt's height is fixed by an assumed volume for each oxide, which the added thickness mostly repeats.", "note": "This is one small glass. Its step scatters from glass to glass by 0.6 to 1.2 V, depending on the layer, so only the mean of many is a prediction. A state's shares are as the DFT code divides it among the atoms, and another division would give other shares.", "zero_of_the_shifts": "The blank only adds HfO₂ to HfO₂, which should shift nothing, yet its vacuum step lies 0.26 ± 0.05 V from that of the stack with no layer, for an unknown cause. So the zero of these shifts is unsure by about that much, and those from the blank were mostly more negative than the measured ones.", "threshold_shift_of_all_cells_V": {"mean": -0.548, "standard_error": 0.058, "cells": 121, "mean_from_the_stack_with_no_layer": -0.285}, "r2SCAN": {"vacuum_step_hafnia_less_silica_eV": -1.311, "slab_gap_eV": 1.712, "highest_filled_state_shares": {"O": 0.9, "Si": 0.0, "Hf": 0.01, "Nb": 0.0, "Ce": 0.08}, "lowest_empty_state_shares": {"O": 0.05, "Si": 0.0, "Hf": 0.0, "Nb": 0.0, "Ce": 0.95}, "threshold_shift_V": -0.072, "largest_force_left_eV_per_angstrom": 0.088, "dopants": {"Ce": {"effective_coordination_number": 5.37, "oxygen_bond_angstrom": 2.258, "share_of_its_oxygens_on_Si": 0.32, "share_of_its_oxygens_on_Hf": 0.46}, "Nb": {"effective_coordination_number": 5.18, "oxygen_bond_angstrom": 1.952, "share_of_its_oxygens_on_Si": 0.27, "share_of_its_oxygens_on_Hf": 0.18}}, "Si_O_Si_bridges": 43, "oxygens_on_one_Si": 10, "O_O_bonds": 0}, "structure_from_the_learned_potentials": {"cell_angstrom": [10.5, 10.5, 29.0], "elements": "O O O O O O O O Si O Si O O O Si O Si O O Si O Si O O Si Si Si O O O Si O O O Si O Si O O O Si O O O O O O O O Si Si Si Si O Si O O O O Si O O Si O Si O Si O O O Si Si Hf O O Hf Hf O O O O Hf O O O O O Hf O Hf O O O O Hf O O Hf O Hf O Hf O O O O O O Hf O O O O Hf Hf Hf O Hf O O Hf O O O Hf O Hf O O O Hf Hf O O Hf O Hf O O O Hf O Hf O O Nb Ce O Nb O O O O O O O Ce O O Ce Ce O O O Ce O O O Ce", "tags": "0010101011011011001010000001111001010101011010001010001011110011101010112121222212122121111211212112121222112222121121221121221221221121111212111111111111111111111111111", "positions_angstrom": [[5.346, 7.885, 5.33], [6.791, 5.822, 5.731], [7.625, 9.859, 10.279], [0.037, 2.566, 6.546], [4.94, 2.462, 14.194], [3.437, 4.273, 7.965], [0.513, 3.728, 11.997], [1.665, 0.792, 5.578], [2.377, 8.699, 9.957], [6.824, 1.819, 9.987], [1.586, 2.216, 6.34], [7.34, 5.186, 9.792], [10.002, 9.441, 11.347], [2.336, 8.826, 7.076], [7.869, 0.708, 9.387], [1.682, 3.335, 9.738], [7.77, 0.373, 6.179], [4.191, 5.452, 5.706], [0.844, 2.412, 14.114], [1.474, 7.513, 7.553], [9.416, 3.386, 15.498], [8.383, 5.905, 6.0], [7.542, 0.557, 7.774], [5.347, 9.317, 7.526], [9.937, 8.491, 5.79], [5.214, 8.133, 8.641], [2.143, 9.734, 5.715], [3.588, 6.133, 12.252], [2.222, 8.22, 11.493], [3.915, 8.698, 9.477], [0.192, 0.184, 10.546], [5.153, 6.782, 7.726], [8.458, 3.424, 7.865], [2.904, 2.445, 12.576], [2.932, 2.97, 8.78], [4.997, 1.118, 11.82], [5.375, 6.476, 6.129], [6.601, 6.415, 12.199], [8.534, 5.994, 7.625], [1.503, 10.083, 9.771], [9.028, 3.075, 6.367], [1.026, 6.586, 13.158], [9.883, 4.66, 9.634], [8.937, 9.77, 5.88], [1.503, 5.737, 10.778], [9.098, 7.178, 5.253], [3.725, 9.862, 5.274], [1.899, 6.135, 6.773], [9.52, 0.92, 9.635], [8.52, 4.809, 8.736], [7.1, 6.566, 10.651], [2.922, 4.879, 6.534], [5.168, 9.394, 5.898], [10.449, 7.977, 7.245], [8.475, 8.876, 11.269], [0.84, 8.941, 5.011], [6.176, 7.621, 9.817], [0.741, 1.154, 11.704], [8.023, 8.733, 12.816], [1.283, 2.384, 12.573], [6.382, 10.398, 5.465], [2.355, 1.893, 7.726], [2.102, 6.659, 11.963], [4.206, 2.379, 9.595], [5.409, 2.288, 10.723], [8.192, 1.866, 5.671], [4.122, 1.466, 13.146], [2.261, 3.598, 5.742], [1.668, 7.503, 9.114], [8.988, 4.465, 5.516], [0.719, 4.393, 10.494], [5.729, 2.174, 15.648], [3.845, 2.402, 23.564], [9.267, 1.283, 17.23], [2.556, 4.155, 23.934], [5.418, 4.027, 18.436], [1.179, 4.154, 22.464], [0.057, 9.404, 22.167], [7.837, 5.897, 21.973], [7.832, 9.399, 21.973], [3.141, 5.071, 14.758], [3.842, 9.402, 23.564], [1.154, 4.33, 16.593], [5.31, 5.903, 22.166], [4.996, 7.652, 23.985], [6.709, 4.17, 20.299], [2.583, 9.402, 21.981], [2.576, 5.987, 16.385], [1.442, 7.7, 20.375], [0.359, 4.364, 18.469], [4.024, 5.589, 17.95], [7.801, 7.65, 23.925], [6.679, 2.314, 18.443], [7.178, 1.566, 15.238], [1.179, 7.655, 22.466], [1.592, 9.177, 14.761], [2.551, 0.652, 23.935], [2.83, 9.397, 19.868], [9.518, 6.003, 18.322], [3.847, 5.902, 23.562], [9.197, 0.7, 19.895], [6.43, 4.153, 22.459], [6.232, 8.681, 15.013], [10.242, 7.654, 23.989], [4.998, 4.152, 23.986], [2.553, 7.655, 23.937], [1.439, 4.306, 20.276], [1.5, 9.294, 18.301], [9.09, 9.402, 23.556], [2.587, 5.906, 21.98], [0.06, 2.404, 22.168], [5.306, 9.404, 22.169], [3.989, 4.152, 20.067], [9.092, 2.403, 23.557], [5.31, 0.73, 18.67], [0.248, 0.488, 18.481], [4.993, 0.653, 23.988], [2.731, 2.401, 19.868], [7.8, 0.655, 23.922], [10.24, 0.653, 23.986], [0.122, 7.668, 18.778], [6.651, 0.553, 20.336], [7.803, 4.155, 23.934], [6.723, 7.663, 20.173], [6.423, 0.654, 22.456], [7.834, 2.411, 21.973], [8.024, 9.368, 19.808], [0.062, 5.905, 22.173], [10.244, 4.151, 23.988], [1.426, 0.531, 20.286], [1.177, 0.654, 22.464], [9.092, 5.901, 23.559], [1.066, 2.422, 18.646], [3.65, 7.742, 16.413], [6.426, 7.654, 22.456], [3.973, 7.609, 19.818], [2.933, 5.861, 19.904], [9.528, 0.145, 14.73], [9.448, 9.259, 18.235], [2.585, 2.4, 21.982], [7.994, 5.891, 19.77], [5.307, 2.404, 22.168], [8.003, 2.338, 19.911], [4.108, 9.614, 18.187], [1.227, 0.848, 16.534], [7.257, 7.287, 14.094], [10.39, 8.262, 14.217], [5.492, 3.652, 11.585], [10.23, 1.607, 15.605], [5.134, 0.837, 16.462], [3.642, 0.233, 14.028], [3.923, 0.656, 20.185], [9.17, 3.903, 19.56], [0.763, 6.766, 15.764], [8.582, 8.225, 15.485], [6.632, 5.794, 18.261], [5.295, 7.597, 18.018], [4.06, 2.369, 18.355], [6.117, 5.99, 14.723], [0.109, 4.846, 14.637], [7.587, 10.1, 15.97], [8.953, 6.271, 14.053], [8.527, 7.368, 10.673], [6.741, 9.588, 18.15], [4.823, 4.855, 13.331], [1.578, 6.117, 18.388], [5.592, 3.564, 16.434], [9.209, 7.656, 20.204], [3.103, 9.926, 15.961]]}, "structure_after_r2SCAN": {"cell_angstrom": [10.5, 10.5, 29.0], "elements": "O O O O O O O O Si O Si O O O Si O Si O O Si O Si O O Si Si Si O O O Si O O O Si O Si O O O Si O O O O O O O O Si Si Si Si O Si O O O O Si O O Si O Si O Si O O O Si Si Hf O O Hf Hf O O O O Hf O O O O O Hf O Hf O O O O Hf O O Hf O Hf O Hf O O O O O O Hf O O O O Hf Hf Hf O Hf O O Hf O O O Hf O Hf O O O Hf Hf O O Hf O Hf O O O Hf O Hf O O Nb Ce O Nb O O O O O O O Ce O O Ce Ce O O O Ce O O O Ce", "tags": "0010101011011011001010000001111001010101011010001010001011110011101010112121222212122121111211212112121222112222121121221121221221221121111212111111111111111111111111111", "positions_angstrom": [[5.346, 7.885, 5.33], [6.791, 5.822, 5.731], [7.585, 9.859, 10.224], [0.037, 2.566, 6.546], [4.81, 2.332, 13.97], [3.437, 4.273, 7.965], [0.504, 3.712, 11.929], [1.665, 0.792, 5.578], [2.373, 8.681, 9.952], [6.894, 1.869, 9.935], [1.586, 2.216, 6.34], [7.327, 5.15, 9.782], [9.954, 9.38, 11.283], [2.336, 8.826, 7.076], [7.882, 0.709, 9.356], [1.647, 3.264, 9.709], [7.77, 0.373, 6.179], [4.191, 5.452, 5.706], [0.973, 2.358, 14.003], [1.474, 7.513, 7.553], [9.282, 3.198, 15.077], [8.383, 5.905, 6.0], [7.542, 0.557, 7.774], [5.347, 9.317, 7.526], [9.937, 8.491, 5.79], [5.214, 8.133, 8.641], [2.143, 9.734, 5.715], [3.659, 6.15, 12.266], [2.213, 8.175, 11.478], [3.906, 8.684, 9.47], [0.161, 0.131, 10.502], [5.153, 6.782, 7.726], [8.458, 3.424, 7.865], [2.89, 2.333, 12.274], [2.932, 2.97, 8.78], [5.047, 1.034, 11.627], [5.375, 6.476, 6.129], [6.565, 6.354, 12.161], [8.534, 5.994, 7.625], [1.506, 10.067, 9.776], [9.028, 3.075, 6.367], [0.993, 6.455, 13.0], [9.903, 4.715, 9.618], [8.937, 9.77, 5.88], [1.682, 5.642, 10.683], [9.098, 7.178, 5.253], [3.725, 9.862, 5.274], [1.899, 6.135, 6.773], [9.527, 0.873, 9.571], [8.52, 4.809, 8.736], [7.076, 6.532, 10.624], [2.922, 4.879, 6.534], [5.168, 9.394, 5.898], [10.449, 7.977, 7.245], [8.409, 8.859, 11.202], [0.84, 8.941, 5.011], [6.158, 7.61, 9.826], [0.615, 1.114, 11.68], [7.905, 8.727, 12.729], [1.285, 2.342, 12.435], [6.382, 10.398, 5.465], [2.355, 1.893, 7.726], [2.169, 6.596, 11.903], [4.241, 2.385, 9.523], [5.453, 2.278, 10.623], [8.192, 1.866, 5.671], [4.072, 1.342, 12.877], [2.261, 3.598, 5.742], [1.644, 7.498, 9.115], [8.988, 4.465, 5.516], [0.749, 4.389, 10.433], [5.631, 2.034, 15.384], [3.716, 2.22, 23.225], [9.197, 1.172, 16.906], [2.427, 3.973, 23.595], [5.302, 3.868, 18.138], [1.051, 3.972, 22.125], [-0.072, 9.222, 21.828], [7.708, 5.715, 21.634], [7.703, 9.217, 21.634], [3.018, 4.885, 14.561], [3.713, 9.22, 23.226], [0.983, 4.185, 16.299], [5.182, 5.721, 21.827], [4.867, 7.47, 23.646], [6.58, 3.986, 19.955], [2.455, 9.22, 21.642], [2.455, 5.858, 16.145], [1.315, 7.52, 20.029], [0.231, 4.179, 18.189], [3.921, 5.433, 17.65], [7.673, 7.469, 23.586], [6.571, 2.134, 18.096], [7.078, 1.459, 14.942], [1.05, 7.473, 22.127], [1.547, 9.078, 14.461], [2.422, 0.47, 23.597], [2.711, 9.203, 19.534], [9.394, 5.812, 17.981], [3.718, 5.72, 23.223], [9.075, 0.533, 19.548], [6.302, 3.972, 22.12], [6.123, 8.591, 14.932], [10.113, 7.473, 23.65], [4.869, 3.971, 23.648], [2.425, 7.473, 23.598], [1.327, 4.124, 19.958], [1.392, 9.091, 17.963], [8.961, 9.22, 23.218], [2.458, 5.724, 21.642], [-0.069, 2.223, 21.829], [5.177, 9.222, 21.83], [3.871, 3.978, 19.757], [8.963, 2.221, 23.218], [5.191, 0.562, 18.372], [0.16, 0.303, 18.156], [4.864, 0.472, 23.65], [2.613, 2.227, 19.542], [7.671, 0.473, 23.583], [10.112, 0.471, 23.647], [0.003, 7.486, 18.402], [6.532, 0.395, 20.009], [7.674, 3.974, 23.596], [6.6, 7.494, 19.813], [6.294, 0.472, 22.118], [7.705, 2.229, 21.635], [7.924, 9.202, 19.482], [-0.066, 5.723, 21.834], [10.116, 3.97, 23.649], [1.302, 0.346, 19.942], [1.048, 0.472, 22.125], [8.963, 5.719, 23.221], [0.947, 2.253, 18.326], [3.554, 7.579, 16.101], [6.297, 7.472, 22.117], [3.865, 7.44, 19.477], [2.829, 5.695, 19.594], [9.503, 0.062, 14.418], [9.332, 9.11, 17.894], [2.456, 2.218, 21.643], [7.883, 5.71, 19.432], [5.179, 2.222, 21.829], [7.882, 2.16, 19.58], [4.006, 9.447, 17.861], [1.173, 0.65, 16.265], [7.174, 7.228, 13.989], [10.328, 8.156, 13.972], [5.502, 3.607, 11.532], [10.214, 1.49, 15.301], [5.041, 0.702, 16.177], [3.584, 0.073, 13.69], [3.795, 0.476, 19.862], [9.045, 3.74, 19.268], [0.657, 6.712, 15.587], [8.517, 8.126, 15.293], [6.526, 5.624, 17.937], [5.225, 7.446, 17.687], [3.948, 2.204, 18.042], [6.091, 5.926, 14.7], [-0.023, 4.74, 14.386], [7.555, 10.042, 15.757], [8.882, 6.2, 13.829], [8.501, 7.338, 10.636], [6.633, 9.433, 17.849], [4.815, 4.741, 13.305], [1.461, 5.922, 18.092], [5.487, 3.451, 16.117], [9.092, 7.479, 19.837], [3.064, 9.771, 15.645]]}, "run_times": ["melt and quench of 2 cells with the learned potential PET-MAD, 64 runs (169 atoms): 2,095 to 5,695 s each on 4 vCPUs (AMD EPYC, Intel Xeon).", "r²SCAN relaxation, 127 runs (169 atoms): 546 to 6,864 s each on 16 vCPUs (AMD EPYC, Intel Xeon).", "HSE06 single point, 4 runs (169 atoms): 672 to 1,962 s each on 16 vCPUs (AMD EPYC, Intel Xeon).", "r²SCAN relaxation, with no result as it passed its time limit: 21,604 s on 16 vCPUs (Intel Xeon)."]}